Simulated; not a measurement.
{"formula": "YWN3", "space_group": "C2/c", "property": "point defect", "of": {"defect": "W on Y's site", "site": ["Y", "4e", 0, 0.0893, 0.25]}, "method": {"name": "HSE06 supercell at one k-point, with the atoms held where r²SCAN left them after a search in PBEsol, and corrected for its size", "program": "VASP 6.6.1, with our DFT code for the band gap and the permittivities, and pydefect 0.10.1 for the correction", "known_error": "This sort of defect wasn't checked systematically, but donors' levels deeper than 0.1 eV were 0.3 eV from measured ones on average, and anion vacancies' 0.5 eV."}, "notes": ["Each charge's spin was chosen at a k-point that splits degenerate levels, and in PBEsol unless another came close there, so a higher one may be the true one. Only the nearest neighbours are listed, so longer bonds may be left out.", "The remaining notes are on the crystal's structure and ground state.", "The gap in r²SCAN is typically 20 to 30% too narrow, by our tests."], "caution": "Some of these results are doubtful; see the notes after them.", "structure": {"cell": {"a": 10.997, "b": 9.484, "c": 6.237, "beta": 111.24}, "sites": [["Y", "4e", 0, 0.0893, 0.25], ["Y", "4e", 0, 0.7059, 0.25], ["W", "8f", 0.2091, 0.4093, 0.2321], ["N", "8f", 0.1112, 0.1097, 0.6535], ["N", "8f", 0.133, 0.2417, 0.154], ["N", "8f", 0.143, 0.5011, 0.4436]], "relaxed_in": "r²SCAN", "starting_structure": "a calculated one from the Materials Project"}, "values": {"host_band_gap_eV": 3.38, "stable_charges": null, "transition_levels": [{"charges": "+3/+2", "above_valence_band_eV": 1.43, "below_conduction_band_eV": 1.94}, {"charges": "+2/+1", "above_valence_band_eV": 1.83, "below_conduction_band_eV": 1.54}, {"charges": "+1/0", "above_valence_band_eV": 2.42, "below_conduction_band_eV": 0.95}, {"charges": "0/-1", "above_valence_band_eV": null, "below_conduction_band_eV": null}]}, "ground_state": {"method": "r²SCAN", "program": "our DFT code", "energy_above_hull_meV_per_atom": 14, "magnetic_order": "none"}, "notes_on_the_results": {"notes": ["Charges from +3 to −3 were calculated, in a supercell of 60 atoms whose images lie 9.5 Å apart. There, at one mean-value k-point, away from Γ, VASP relaxed 28 defect structures with PBEsol, and then, with r²SCAN, the best at each charge that the defect held. A relaxation stops, often at its first step in the second functional, once it is predicted to gain under 4 meV more in the first or 8 meV in the second, and that gain is counted. One that runs out of steps may have up to 50 meV left. The size correction (after Kumagai and Oba) uses a static permittivity of 13.3 to 17.0 by axis. Of two sites it is on the one that is lowest at a charge of +3, by 1.87 eV in PBEsol. Its other charges were started only there, and on another site its levels may differ.", "VASP then ran HSE06 on seven of the defect's structures and on the perfect cell, with the atoms held. Those are the states that were stable in r²SCAN or might become so, with any other spin that lay lowest in PBEsol but that neither of the two could hold, and the hybrid hasn't tested any other charge. The valence-band top is the perfect cell's highest level, moved by r²SCAN's step from its k-point to the true top, and the gap of 3.4 eV is HSE06's by our DFT code. These values leave out spin–orbit coupling, which narrows the ground state's gap by 0.02 eV.", "A carrier is widely spread in the hybrid. In so small a cell its exchange with itself and the size correction then make its level too deep, so that isn't settled.", "A charge of −2 isn't counted, since its last carriers are probably the band's own, which only so small a cell holds near the defect.", "As the Fermi level rises through the gap, the defect's charge seems to go from +3 to +2, then +1, then 0, then −1, then −2. (+3/+2) lies 1.43 eV above the valence-band top and 1.94 eV below the conduction-band bottom. (+2/+1) lies 1.83 eV above the valence-band top and 1.54 eV below the conduction-band bottom. (+1/0) lies 2.42 eV above the valence-band top and 0.95 eV below the conduction-band bottom. (0/−1) isn't settled, and came out 3.10 eV above the valence-band top and 0.28 eV below the conduction-band bottom. (−1/−2) isn't settled, and came out 3.28 eV above the valence-band top and 0.09 eV below the conduction-band bottom.", "Counting from the valence-band top, the study from r²SCAN's energies, in the same gap, has (+3/+2) at 1.54 eV; (+2/+1) at 1.92 eV; (+1/0) at 2.44 eV; (0/−1) at 3.20 eV.", "At a charge of +3, it has 6 N at 1.93 to 2.19 Å, where Y had 6 N at 2.28 to 2.44 Å. At a charge of +2, with one unpaired electron and 63% of the atoms' spin on one W, it has 6 N at 1.96 to 2.20 Å, where Y had 6 N at 2.28 to 2.44 Å. At a charge of +1, with two unpaired electrons and 62% of the atoms' spin on one W, it has 6 N at 1.97 to 2.22 Å, where Y had 6 N at 2.28 to 2.44 Å. At a charge of 0, with three unpaired electrons and 57% of the atoms' spin on one W, it has 6 N at 2.01 to 2.25 Å, where Y had 6 N at 2.28 to 2.44 Å. At a charge of −1, with two unpaired electrons and 60% of the atoms' spin on one W, it has 6 N at 1.99 to 2.26 Å, where Y had 6 N at 2.28 to 2.44 Å.", "At a charge of −1 and −2 a carrier has a wide orbital, which in so small a cell gains up to 0.14 eV too much by exchange with itself, so it may be bound that much less.", "Where W has a partly filled d or f shell, its levels are less sure, since its structures and spins come from semilocal functionals, and a hybrid too can misplace such a shell. That near the conduction-band bottom, and at so high a charge, (−1/−2) may not lie in the gap at all, given the error of the correction for the cell's size.", "HSE06 often makes so wide a gap too narrow, by a few tenths of an eV or, in the widest, by over 2 eV, so levels may lie further from one edge or both than is given, and one just inside the true gap may be missed.", "The remaining notes are on the crystal's structure and ground state.", "The crystal lies 14 meV per atom above another structure of this formula, one from our own calculations in space group Pnma."]}, "run_times": {"this_property": ["Our DFT code, r²SCAN single point (20 atoms, 36 k-points): 11 s on 4 vCPUs (Intel Xeon 6975P-C).", "Our DFT code, HSE06 single point with band energies (20 atoms, 36 k-points, bands at 7 k-points): 3.3 min on 16 vCPUs (AMD EPYC).", "Our DFT code, r²SCAN single point with band energies (20 atoms, 75 k-points, bands at 4 k-points): 19 s on 4 vCPUs (Intel Xeon Platinum 8488C).", "Our DFT code, r²SCAN DFPT Γ-point phonons, permittivity and Born charges with their ground state (20 atoms, 48 k-points, further k-points of its own for the field's response): 5 s on one H100 GPU.", "pydefect, finite-size charge corrections, 37 runs: 2 to 4 s each on 4 vCPUs, summing to 85 s.", "Its runs, timed or not, include those on the perfect crystal, and the semilocal search for the defect's structures."]}}